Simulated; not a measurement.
{"formula": "Dy3CuSiSe7", "space_group": "P6_3", "property": "electronic permittivity and Born charges", "method": {"name": "HSE06 perturbation theory, with the ions held, on the structure from r²SCAN", "program": "our DFT code", "known_error": "In our tests of HSE06 on 19 crystals without moments, the electronic permittivity was typically 2% from the measured one, and at worst 35% too low, but no tested crystal had 4f in the core."}, "notes": ["The indices and the reflectance, at normal incidence, hold well below the gap and above the vibrations, and the polarisability is by Clausius and Mossotti's relation. A single permittivity is a mean over directions, and the single index and the reflectance follow from the mean electronic permittivity. The principal indices are listed lowest first, and the birefringence is their spread.", "Tensors have x along a and y in the plane of a and b, and a Born tensor is that of the atom at its site's listed position, with a row for each direction of the field. An element's sites are numbered in the structure's order.", "The structure's stability wasn't tested in HSE06.", "The remaining notes are on the crystal's structure and ground state.", "Dy is calculated as trivalent, with its 4f electrons held in the core, so their moment and levels are left out. Its PAW file is pslibrary's, regenerated with an added f projector that was set by agreement with VASP.", "r²SCAN puts Cu's and Ag's filled d levels too high, so such a compound's gap is typically 0.6 to 1.1 eV too narrow, and can close."], "caution": "Some of these results are doubtful; see the notes after them.", "values": {"electronic_permittivity": 7.64, "refractive_index": 2.76, "principal_refractive_indices": [2.733, 2.78, 2.78], "birefringence": 0.048, "reflectance_below_the_gap": 0.22, "electronic_polarisability_Å3_per_formula_unit": 45.3, "electronic_permittivity_tensor": [[7.73, 0, 0], [0, 7.73, 0], [0, 0, 7.47]], "born_charges_e": [{"site": "Dy", "mean": 4.05, "tensor": [[3.49, -0.16, -0.32], [-0.03, 4.85, -0.5], [-0.21, -0.04, 3.8]]}, {"site": "Cu", "mean": 0.36, "tensor": [[0.39, -0.03, 0], [0.03, 0.39, 0], [0, 0, 0.32]]}, {"site": "Si", "mean": 2.65, "tensor": [[2.45, 0.2, 0], [-0.2, 2.45, 0], [0, 0, 3.04]]}, {"site": "Se1", "mean": -2.06, "tensor": [[-1.88, -0.08, 0], [0.08, -1.88, 0], [0, 0, -2.42]]}, {"site": "Se2", "mean": -2.34, "tensor": [[-2.9, -0.11, -0.09], [-0.24, -1.62, 0.2], [0, 0.19, -2.48]]}, {"site": "Se3", "mean": -2.03, "tensor": [[-2.39, 0.18, -0.12], [0.24, -2.06, 0.12], [-0.25, 0.1, -1.63]]}]}, "structure": {"cell": {"a": 10.275, "c": 6.025}, "sites": [["Dy", "6c", 0.135, 0.3566, 0], ["Cu", "2a", 0, 0, 0.4453], ["Si", "2b", "1/3", "2/3", 0.5902], ["Se", "2b", "1/3", "2/3", 0.216], ["Se", "6c", 0.101, 0.2606, 0.4628], ["Se", "6c", 0.1006, 0.5778, 0.7431]], "relaxed_in": "r²SCAN", "starting_structure": "a calculated one from the Materials Project"}, "ground_state": {"method": "r²SCAN", "program": "our DFT code", "energy_above_hull_meV_per_atom": 0, "magnetic_order_without_4f_moments": "none"}, "notes_on_the_results": {"notes": ["The field's k-mesh was a little too coarse. So HSE06's response is corrected by two thirds of the change that r²SCAN shows from that mesh to a converged one, since HSE06's electronic permittivity changed by about that share in our tests. Uncorrected, the mean electronic permittivity is 7.46."]}, "run_times": {"this_property": ["Our DFT code, HSE06 single point (24 atoms, 12 k-points): 82 s on 16 vCPUs (AMD EPYC).", "Our DFT code, HSE06 DFPT permittivity and Born charges with their ground state (24 atoms, 12 k-points): 11 min on 32 vCPUs (AMD EPYC).", "Our DFT code, r²SCAN DFPT permittivity and Born charges with their ground state, 2 runs (24 atoms): 95 s (12 k-points) and 9.5 min (45 k-points, 288-point k-mesh for the field's response in a reduced basis) on 16 vCPUs (AMD EPYC).", "Together these used 9.4 vCPU-hours."]}}